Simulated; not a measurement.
{"formula": "Cu4PtO5", "space_group": "P2/m", "property": "band gap", "method": {"name": "HSE06, without phonons or spin–orbit coupling, but for the values that name the coupling", "program": "dft", "known_error": "In our tests on nine magnetic oxides of copper, HSE06's gap was always wider than the measured one, by 1.4 eV on average."}, "notes": ["Whether the gap is direct is judged in the zone of the magnetic cell, which is twice as large as the crystal's primitive cell and folds its bands.", "That is with the moments along c, and is only an estimate, since a magnet's band edges may be other states in the two methods.", "The remaining notes are on the crystal's structure and ground state.", "r²SCAN binds monovalent Cu in oxides too weakly against divalent Cu and the metal, by about 0.1 eV for each Cu atom in our test against measurement. So it makes Cu₂O unstable against CuO and Cu, though the real one is stable.", "r²SCAN can choose the wrong magnetic order, or give one to a crystal that really has none."], "caution": "The crystal's structure or ground state is in some doubt; see the notes after the results.", "values": {"band_gap_eV": 2.04, "gap_type": "indirect", "least_direct_gap_eV": 2.12, "band_gap_with_spin_orbit_eV": 2.0, "sizes_of_the_largest_moments_within_atomic_spheres_μB": {"Cu": 0.72, "O": 0.15}}, "structure": {"cell": {"a": 4.172, "b": 5.17, "c": 10.552, "beta": 100.32}, "sites": [["Cu", "1a", 0, 0, 0], ["Cu", "1e", 0.5, 0.5, 0], ["Cu", "2m", 0.2013, 0, 0.3955], ["Cu", "2m", 0.4096, 0, 0.8063], ["Cu", "2n", 0.0673, 0.5, 0.1992], ["Pt", "2n", 0.3081, 0.5, 0.6063], ["O", "2k", 0, 0.2434, 0.5], ["O", "4o", 0.2067, 0.2486, 0.9045], ["O", "4o", 0.3814, 0.249, 0.29]], "relaxed_in": "r²SCAN", "starting_structure": "a calculated one from the Materials Project"}, "ground_state": {"method": "r²SCAN", "program": "dft", "energy_above_hull_meV_per_atom": 17, "band_gap_eV": 0.38, "band_gap_with_spin_orbit_eV": 0.34, "magnetic_order": "antiferromagnetic"}, "notes_on_the_results": {"notes": ["The gap with spin–orbit coupling is HSE06's, less the 0.04 eV that the coupling takes from the gap in r²SCAN on this structure.", "The coupling changes the ground state's gap, and its direct gaps on average, by so little that the bands are taken not to be inverted by it.", "The remaining notes are on the crystal's structure and ground state.", "In its magnetic order, a distortion shifts atoms by up to 0.03 Å, which is averaged out in the structure that is given.", "The ground state's band edges weren't searched for again with spin–orbit coupling, so its gap with that may be too wide."]}, "run_times": {"this_property": ["HSE06 single point with band energies (40 atoms, 18 k-points, bands at 10 k-points, spin-polarised): 4.3 min on 32 vCPUs (AMD EPYC)."]}}